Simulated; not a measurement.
{"step": "SiH3CH3* → SiH2CH3* + H*", "face": "Mo₅Si₃(110)", "about": "Part of a network of reactions for the thermal atomic layer deposition of Mo5Si3 on itself. The slab was cut from the crystal at rev-vdW-DF2's lattice (a = 9.661, c = 4.905 Å), and is 6.8 Å thick, with its lowest 39% of atoms held and Si outermost. In rev-vdW-DF2 it had the lowest surface energy of 18 endings of 3 low-index faces that aren't polar, each in its smallest cell, at chemical potentials midway between those of the film's equilibria with its two neighbouring solids. In rev-vdW-DF2's tests of this slab with Cl, CO and an adatom, a finer k-mesh than the energies' moved an energy of adsorption by up to 0.01 eV (0.7%), a wider cell (where the site was the same) by 0.010 eV (0.5%), and more held layers by 0.11 eV (5.8%), where the percentages are of those energies' mean size.", "method": "Plane-wave PAW DFT in our DFT code. rev-vdW-DF2 made the structures and vibrations, from starts that learned potentials proposed, and r²SCAN+rVV10, optB88-vdW and RPBE are single points on those structures. optB88-vdW is close kin to rev-vdW-DF2, so their agreement shows little, and RPBE has no dispersion, so it binds large fragments too weakly. A star marks what is adsorbed. Each fragment is alone in its cell on a clean face, where a film that grows is crowded and rough. Energies are electronic, with no zero-point energy unless they say so. The slab is Mo30Si24, with its lowest 21 atoms held, in a cell of 1.01 nm² by 22.5 Å, with a dipole correction. Its k-mesh is 2×2 shifted for structures and 3×3 for energies, which are extrapolated from a Gaussian smearing of 0.2 eV. Each energy had a search for lower electronic states. rev-vdW-DF2's also tested for a magnet, and the other methods have spin only where it found one. Wavenumbers are with the slab held still, so by the reduced mass the stretch of a bond to one of its atoms is too low, by up to about half where that atom is much the lighter. Reactants and products are each at their lowest found, and apart, from runs that aren't among those timed here. For a metal complex that any cycle doses, a whole silane, H2, O2, O3 and N2O, that is only among the forms in which it lands from the gas. Free molecules and solids were relaxed in rev-vdW-DF2 too, in cells and meshes of their own, and each method has one cutoff for them and the slab. Atoms count as bonded within 1.22 times the sum of their covalent radii plus 0.1 Å, and hollows of different stacking aren't told apart.", "search": "The learned potential PET-MAD began 18 scans and 40 guesses with the bonds half made, and refined the lowest, which it also tried at 24 other places. Another learned potential climbed from 32 copies of the lowest tops. DFT tried 3 of the lowest paths, and a lower one may exist. Moves between sites and conformers are taken to be faster than the step. One calculator jumped between all these structures, which is the likely cause of any warning on its trajectory's energy.", "known_errors": ["Against 15 barriers of small molecules on Ru, Rh, Ir and NiAl, derived from measurements (three are those of functionals that match molecular beams, one of them RPBE), the mean absolute error was 0.41 eV (46% of the mean size) in rev-vdW-DF2, 0.50 (55%) in r²SCAN+rVV10, 0.35 (39%) in optB88-vdW and 0.16 (18%) in RPBE. On average rev-vdW-DF2 put the 7 from the gas 0.56 eV (77%) too low, the 5 splittings on the surface 0.29 eV (31%) too low and the 3 recombinations 0.28 eV (22%) too high. In rev-vdW-DF2, 29 differences between them of over 0.2 eV (0.87 on average) were 58% off, and 86% had the right sign. So rev-vdW-DF2 missed our pass mark (0.2 eV and 25%, with differences under 50% off and 85% right in sign). RPBE met it. Trends between faces are barely tested. No measured case had a halogen, a precursor or a large ligand, or was on Mo or a silicide.", "A random 162 steps were searched again on PET-MAD alone, about three times as hard and from another seed. In rev-vdW-DF2 its top was over 0.1 eV lower (about 14% of a typical barrier) in 24, and that much higher in 11. Only 10 of the lower ones were converged saddles that lead to the products, and those were at most 0.5 eV lower.", "As a test of the program alone, VASP made r²SCAN+rVV10 single points on the same structures for 1099 steps of smaller fragments without spin. Its barriers differed from our DFT code's by a mean 0.004 eV (0.6% of their mean size), and by at most 0.03."], "outcome": "The top is a saddle that was converged on DFT's forces, with a negative curvature along its mode. DFT relaxations from its two sides gave the structures before and after it. Those could stop at 0.05 eV/Å, so either may be a shelf and no true minimum.", "top_above_the_reactants_eV": {"rev-vdW-DF2": 0.02, "r²SCAN+rVV10": 0.03, "optB88-vdW": 0.02, "RPBE": 0.02, "range": "0.01 eV, of values near zero (0.01 eV without RPBE)"}, "top_above_the_free_molecule_eV": {"rev-vdW-DF2": -1.23, "r²SCAN+rVV10": -1.35, "optB88-vdW": -1.12, "RPBE": -0.47, "range": "0.88 eV, 84% of their mean size (0.23 eV without RPBE)", "signs": "agree"}, "reaction_energy_eV": {"rev-vdW-DF2": -0.69, "r²SCAN+rVV10": -0.7, "optB88-vdW": -0.73, "RPBE": -0.69, "range": "0.04 eV, 6% of their mean size (0.04 eV without RPBE)", "signs": "agree"}, "rates": {"about": "By transition-state theory, at kT/h over the highest in free energy of the top and the two sides, with no tunnelling, diffusion or count of equivalent paths. Where two fragments meet, a constant is per site, and is to be multiplied by both coverages. The adsorbate's atoms vibrate harmonically on a rigid slab, with imaginary modes and those under 50 cm⁻¹ raised to that, which understates the entropy of what is loosely bound.", "°C": [200, 300, 400], "forward": {"rev-vdW-DF2_zero_point_change_to_the_top_eV": -0.04, "rev-vdW-DF2_prefactor_over_the_top_at_300_°C_per_s": "3.8e+12", "log10_rate_constant_per_s": {"rev-vdW-DF2": [12.7, 12.7, 12.7], "r²SCAN+rVV10": [12.6, 12.7, 12.7], "optB88-vdW": [12.7, 12.7, 12.7], "RPBE": [12.8, 12.8, 12.8], "range": [0.2, 0.1, 0.1], "range_without_RPBE": [0.1, 0.0, 0.0]}}, "backward": {"rev-vdW-DF2_zero_point_change_to_the_top_eV": -0.03, "rev-vdW-DF2_prefactor_over_the_top_at_300_°C_per_s": "3.9e+12", "log10_rate_constant_per_s": {"rev-vdW-DF2": [5.3, 6.6, 7.5], "r²SCAN+rVV10": [5.2, 6.5, 7.4], "optB88-vdW": [4.9, 6.3, 7.3], "RPBE": [5.4, 6.7, 7.6], "range": [0.5, 0.4, 0.3], "range_without_RPBE": [0.4, 0.3, 0.2]}}, "from_the_gas": {"about": "Of an ideal gas that is trapped at every collision, and then either leaves or takes this step, on 15 sites a nm².", "collisions_per_site_and_s_at_10_Pa": [12000.0, 11000.0, 10000.0], "log10_chance_per_collision": {"rev-vdW-DF2": [0.0, 0.0, 0.0], "r²SCAN+rVV10": [0.0, 0.0, 0.0], "optB88-vdW": [0.0, 0.0, 0.0], "RPBE": [0.0, -0.2, -0.5], "range": [0.0, 0.2, 0.5], "range_without_RPBE": [0.0, 0.0, 0.0]}}}, "in_rev-vdW-DF2": {"apart": {"SiH3CH3*": "Si to 2 Mo; H to 1 Mo (×2)", "SiH2CH3*": "Si to 2 Mo; H to 1 Mo", "H*": "H to 2 Mo"}, "along_the_path": {"before": {"eV_against_the_top_on_the_structures_mesh": -0.02, "parting_Si5–H6_Å": 1.68, "bonded": "Si to 2 Mo; H to 1 Mo (×2)"}, "top": {"eV_against_the_top_on_the_structures_mesh": 0.0, "parting_Si5–H6_Å": 1.95, "bonded": "Si to 2 Mo; H to 1 Mo (×2)"}, "after": {"eV_against_the_top_on_the_structures_mesh": -0.01, "parting_Si5–H6_Å": 2.16, "bonded": "Si to 2 Mo; H to 1 Mo and 1 Si; H to 1 Mo"}}, "at_the_top": {"bonds_to_the_slab_Å": {"Si5–Mo(s)": [2.51, 2.67], "H6–Mo(s)": [1.78], "H8–Mo(s)": [1.82]}, "own_bonds_Å": {"C1–H2": 1.1, "C1–H3": 1.1, "C1–H4": 1.1, "C1–Si5": 1.88, "Si5–H7": 1.5, "Si5–H8": 1.64}, "bader_charge_e": -0.35, "bader_charges_e": {"C1": -0.71, "H2": 0.02, "H3": 0.02, "H4": 0.02, "Si5": 1.85, "H6": -0.34, "H7": -0.65, "H8": -0.56}, "work_function_eV": {"clean": 4.92, "with_it": 4.57}, "d_band_centre_of_the_bonded_atoms_when_clean_eV": -0.32, "largest_move_of_a_slab_atom_Å": 0.21, "wavenumbers_cm-1": "129i 69 140 151 207 260 300 414 606 648 663 697 752 879 1233 1354 1396 1401 1548 1608 2091 2929 3006 3012", "structure_Å": "C1 0.00 0.00 2.61; H2 0.60 -0.78 2.11; H3 -0.71 -0.49 3.29; H4 0.68 0.63 3.21; Si5 -0.93 1.06 1.36; H6 0.82 1.66 0.74; H7 -1.74 2.06 2.15; H8 -2.19 0.08 0.99; Mo(s) -0.01 1.91 -0.81; Mo(s) -1.96 -0.11 -0.81"}}, "doubts": ["Some of these results are doubtful; see the notes after them."], "notes_on_the_results": {"doubts": ["On PET-MAD the molecule broke as it landed in 20 of 40 tries, so it probably also has a faster way to split than this one."]}, "run_times": ["a search for a fragment's poses with the learned potential PET-MAD (62 atoms): 266 s on 16 vCPUs (Intel Xeon).", "a search for a step's saddles with the learned potential PET-MAD (62 atoms): 1,534 s on 16 vCPUs (Intel Xeon).", "rev-vdW-DF2 search for a saddle and its ends in our DFT code, with the learned potential PET-MAD choosing the steps, 2 runs (62 atoms): 216 to 287 s each on 16 vCPUs (AMD EPYC).", "rev-vdW-DF2 relaxation of a slab in our DFT code (54 atoms): 20 s on 16 vCPUs (AMD EPYC).", "rev-vdW-DF2 single point on a slab in our DFT code, with a search for lower electronic states, 3 runs (54 to 62 atoms): 14 to 182 s each on 16 vCPUs (AMD EPYC, Intel Xeon).", "r²SCAN+rVV10 single point on a slab in our DFT code, with a search for lower electronic states, 2 runs (54 to 62 atoms): 95 to 105 s each on 16 vCPUs (Intel Xeon).", "optB88-vdW single point on a slab in our DFT code, with a search for lower electronic states, 2 runs (54 to 62 atoms): 19 to 28 s each on 16 vCPUs (AMD EPYC).", "RPBE single point on a slab in our DFT code, with a search for lower electronic states, 2 runs (54 to 62 atoms): 16 to 29 s each on 16 vCPUs (AMD EPYC).", "searches for saddles and their ends with a learned potential, and not DFT (62 atoms): 29 s on one shared H100.", "rev-vdW-DF2 force constants of an adsorbate by finite differences in our DFT code, 2 runs (62 atoms): 346 to 413 s each on 16 vCPUs (Intel Xeon)."]}